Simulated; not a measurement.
{"formula": "BeGeN2", "space_group": "Pna2_1", "property": "point defect", "of": {"defect": "N vacancy", "site": ["N", "4a", 0.0739, 0.1171, 0.366]}, "method": {"name": "DD-RSH-CAM supercell at one k-point, with the atoms held where r²SCAN left them after a search in PBEsol, and corrected for its size", "program": "VASP 6.6.1, with our DFT code for the band gap and the permittivities, and pydefect 0.10.1 for the correction", "known_error": "Seven anion vacancies' levels were 0.2 eV from measured ones on average."}, "notes": ["The remaining notes are on the crystal's structure and ground state.", "The gap in r²SCAN is typically 20 to 30% too narrow, by our tests."], "caution": "Some of these results are doubtful; see the notes after them.", "structure": {"cell": {"a": 5.144, "b": 5.906, "c": 4.838}, "sites": [["Be", "4a", 0.0803, 0.1251, 0], ["Ge", "4a", 0.09, 0.6246, -0.0002], ["N", "4a", 0.0739, 0.1171, 0.366], ["N", "4a", 0.0892, 0.6326, 0.3856]], "relaxed_in": "r²SCAN", "starting_structure": "a calculated one from the Materials Project"}, "values": {"host_band_gap_eV": 5.67, "stable_charges": [1, 0, -1], "further_charges_may_be_stable": true, "transition_levels": [{"charges": "+1/0", "above_valence_band_eV": 3.71, "below_conduction_band_eV": 1.96}, {"charges": "0/-1", "above_valence_band_eV": 4.36, "below_conduction_band_eV": 1.31}]}, "ground_state": {"method": "r²SCAN", "program": "our DFT code", "energy_above_hull_meV_per_atom": 0, "magnetic_order": "none"}, "notes_on_the_results": {"notes": ["Charges from +3 to −1 were calculated, in a supercell of 128 atoms whose images lie 11.3 Å apart. There, at one mean-value k-point, away from Γ, VASP relaxed 13 defect structures with PBEsol, and then, with r²SCAN, the best at each charge that the defect held. A relaxation stops, often at its first step in the second functional, once it is predicted to gain under 4 meV more in the first or 8 meV in the second, and that gain is counted. One that runs out of steps may have up to 50 meV left. The size correction (after Kumagai and Oba) uses a static permittivity of 8.6 to 9.8 by axis. Of two sites it is on the one that is lowest at a charge of +3, by 0.13 eV in PBEsol. Its other charges were started only there, and on another site its levels may differ.", "VASP then ran DD-RSH-CAM on three of the defect's structures and on the perfect cell, with the atoms held. Those are the states that were stable in r²SCAN or might become so, and the hybrid hasn't tested any other charge. The valence-band top is the perfect cell's highest level, moved by r²SCAN's step from its k-point to the true top, and the gap of 5.7 eV is DD-RSH-CAM's by our DFT code. DD-RSH-CAM's share of exact exchange falls from 100% at short range to 20% at long range, which is the inverse of the crystal's electronic permittivity, and is half way between at 0.3 Å.", "As the Fermi level rises through the gap, the defect's charge seems to go from +1 to 0, then −1. (+1/0) lies 3.71 eV above the valence-band top and 1.96 eV below the conduction-band bottom. (0/−1) lies 4.36 eV above the valence-band top and 1.31 eV below the conduction-band bottom.", "Counting from the valence-band top, the study from r²SCAN's energies, in HSE06's gap of 5.0 eV, has (+1/0) at 3.14 eV; (0/−1) at 3.84 eV. That puts (+1/0) 1.89 eV and (0/−1) 1.19 eV below HSE06's conduction-band bottom.", "At a charge of +1, its 2 nearest Be (at first 1.77 Å away) move about 0.35 Å outwards, and its 2 nearest Ge (at first 1.85 Å away) move about 0.1 Å inwards. At a charge of 0, with one unpaired electron and 76% of the atoms' spin on two Ge and two N, its 2 nearest Be (at first 1.77 Å away) move about 0.25 Å outwards, and its 2 nearest Ge (at first 1.85 Å away) move about 0.15 Å inwards. At a charge of −1, its 2 nearest Be (at first 1.77 Å away) move about 0.15 Å outwards, and its 2 nearest Ge (at first 1.85 Å away) move about 0.15 Å inwards.", "The study in r²SCAN has these doubts, which the hybrid hasn't tested. A separate search, for the crystal's doping limits, found this defect lower, with a formation energy at the valence-band top of 6.53 eV at a charge of −1, though perhaps on another site. So a stable charge or a level may be missing or wrong here."]}, "run_times": {"this_property": ["Our DFT code, r²SCAN DFPT permittivity and Born charges with their ground state (16 atoms, 72 k-points, further k-points of its own for the field's response): 12 s on 16 vCPUs (AMD EPYC).", "Our DFT code, RPA@r²SCAN dielectric matrix at one q-point with its ground state (16 atoms, 4 k-points, 1,319 empty bands, 150 eV screening cutoff): 30 s on 16 vCPUs (AMD EPYC).", "Our DFT code, DD-RSH-CAM single point (16 atoms, 36 k-points): 27 s on 16 vCPUs (AMD EPYC).", "Our DFT code, r²SCAN single point (16 atoms, 72 k-points): 6 s on 4 vCPUs (AMD EPYC).", "Our DFT code, HSE06 single point (16 atoms, 36 k-points): 20 s on 16 vCPUs (AMD EPYC).", "Our DFT code, r²SCAN single point with band energies (16 atoms, 128 k-points, bands at 4 k-points): 9 s on 4 vCPUs (AMD EPYC).", "Our DFT code, r²SCAN DFPT Γ-point phonons, permittivity and Born charges with their ground state (16 atoms, 72 k-points, further k-points of its own for the field's response): 29 s on 16 vCPUs (AMD EPYC).", "pydefect, finite-size charge corrections, 14 runs: 2 to 3 s each on 4 vCPUs, summing to 30 s.", "Its runs, timed or not, include those on the perfect crystal, and the semilocal search for the defect's structures."]}}